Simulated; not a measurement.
{"formula": "Y2VGa6", "space_group": "P-3m1", "property": "electric field gradients and quadrupole couplings", "method": {"name": "r²SCAN", "program": "dft", "known_error": "In our tests on 74 crystals, none a known magnet or with a U, 83 quadrupole couplings lay typically 10% from the measured ones, but small ones can be far off, and in four salts with nearly degenerate d orbitals Fe's Mössbauer splittings were mostly 1.6 to 3 times too large."}, "notes": ["The gradients are for atoms at rest. Vzz is the tensor's principal value of largest size. A coupling is the size of eQVzz/h, for the isotope's tabulated quadrupole moment Q (Stone, IAEA, INDC(NDS)-0833, 2021).", "The remaining notes are on the crystal's structure and ground state.", "r²SCAN can give a metal moments that are too large, or that the real one lacks, and can choose the wrong order."], "caution": "Some of these results are doubtful; see the notes after them.", "values": {"sites": {"Y": {"Vzz_1e21_V_per_m2": 2.52, "asymmetry": 0.09}, "V": {"Vzz_1e21_V_per_m2": -1.71, "asymmetry": 0.26, "isotope": "51V", "quadrupole_coupling_size_MHz": 2.15, "highest_NQR_line_MHz": 0.457}, "Ga": {"Vzz_1e21_V_per_m2": -5.33, "asymmetry": 0.41, "isotope": "69Ga", "quadrupole_coupling_size_MHz": 22.0, "highest_NQR_line_MHz": 11.3}}}, "structure": {"cell": {"a": 5.86, "c": 5.641}, "sites": [["Y", "2d", "1/3", "2/3", 0.1552], ["V", "1a", 0, 0, 0], ["Ga", "6i", 0.1803, 0.8197, 0.6712]], "relaxed_in": "r²SCAN", "starting_structure": "a calculated one from the Alexandria database"}, "ground_state": {"method": "r²SCAN", "program": "dft", "energy_above_hull_meV_per_atom": 99, "magnetic_order": "antiferromagnetic"}, "notes_on_the_results": {"notes": ["By Löwdin's projections, Ga's p orbital along the axis of Vzz holds 0.84 electrons, and the two across it 0.69 each on average. These counts move charge from anions to cations, so they compare only between sites with like neighbours, and to about 0.03 electron. In our tests an imbalance of under 0.2 electron followed the gradient poorly.", "At Y and V, a coarser mesh of k-points may change the gradient by up to a quarter, or by 0.04 × 10²¹ V/m² where it is small.", "The gradients are those of the magnetic state, whose order, uneven filling of the orbitals or slight distortion can give a site a gradient or an asymmetry that the structure's symmetry forbids. Where it makes a site's atoms differ, the largest is given. Vzz runs from −5.33 to −4.96 at Ga. An NQR line leaves out the hyperfine field of that order, which would split it.", "The remaining notes are on the crystal's structure and ground state.", "A non-collinear magnetic order, of which none was calculated, is likely to be lower.", "In its magnetic order, a distortion strains the crystal by up to 0.3% and shifts atoms by up to 0.01 Å, which is averaged out in the structure that is given."]}, "run_times": {"this_property": ["r²SCAN single point with electric field gradients, 2 runs (18 atoms, spin-polarised): 33 s (288 k-points) and 52 s (576 k-points) on 16 vCPUs (AMD EPYC).", "r²SCAN single point (18 atoms, 288 k-points, spin-polarised): 54 s on 16 vCPUs (AMD EPYC).", "Together these used 37 vCPU-minutes."]}}